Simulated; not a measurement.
{"formula": "K2WO4", "space_group": "C2/m", "property": "relaxed structure and ground state", "method": {"name": "r²SCAN", "program": "VASP 6.6.1", "in_general": "The crystal is relaxed with density functional theory in VASP, a plane-wave PAW code, using r²SCAN, a meta-GGA functional, with spin. DFT starts from a learned potential's guess (PET-MAD or PET-OMat) where that lies near the starting structure, and from the starting structure too where the guess goes far. A few collinear magnetic orders are tried wherever a moment survives, and the relaxation keeps the starting symmetry unless such an order lowers it. All this is at 0 K, for perfectly ordered crystals, without zero-point energy, spin–orbit coupling, a Hubbard U or long-range dispersion forces. VASP gives the energies, forces and stresses, and our own optimiser moves the atoms and the cell, with the stress corrected for the finite cutoff."}, "structure": {"cell": {"a": 12.376, "b": 6.09, "c": 7.535, "beta": 115.79}, "sites": [["K", "4i", 0.0084, 0, 0.2336], ["K", "4i", 0.3448, 0, 0.2525], ["W", "4i", 0.3243, 0, 0.7739], ["O", "4i", 0.167, 0, 0.6157], ["O", "4i", 0.4125, 0, 0.639], ["O", "8j", 0.1422, 0.2614, 0.0746]], "relaxed_in": "r²SCAN", "starting_structure": "a measured one from the Crystallography Open Database", "before_relaxation": {"space_group": "C2/m", "cell": {"a": 12.39, "b": 6.105, "c": 7.56, "beta": 115.96}, "sites": [["K", "4i", 0.01, 0, 0.235], ["K", "4i", 0.346, 0, 0.259], ["W", "4i", 0.3245, 0, 0.7725], ["O", "4i", 0.164, 0, 0.623], ["O", "4i", 0.416, 0, 0.649], ["O", "8j", 0.141, 0.261, 0.074]]}}, "values": {"volume_Å3_per_atom": 18.26, "density_g_per_cm3": 4.24, "formation_energy_eV_per_atom": -2.376, "cohesive_energy_eV_per_atom": 5.36, "band_gap_eV": 5.23, "least_direct_gap_eV": 5.43, "magnetic_order": "none"}, "measured": ["Measured at an unlisted temperature: a = 12.390 Å, b = 6.105 Å, c = 7.560 Å and β = 115.96° (Koster et al., Acta Crystallographica B 25, 1704, 1969; COD 2107025). The relaxed volume is 0.5% smaller. In the measured cell, the relaxed fractional coordinates put every atom within 0.08 Å of its measured place."], "notes_on_the_results": {"notes": ["Relaxed K₂WO₄: space group C2/m, 14 atoms in the primitive cell, 18.26 Å³ per atom, 4.24 g/cm³", "Neighbours: K1 has 8 O at 2.69 to 3.21 Å. K2 has 8 O at 2.66 to 3.23 Å. W has 4 O (2 at 1.78 and 2 at 1.79 Å) [WO₄ tetrahedron]. O1 has 1 W at 1.79 Å and 4 K (1 at 2.69, 1 at 2.85 and 2 at 3.23 Å). O2 has 1 W at 1.79 Å and 4 K (1 at 2.66, 1 at 2.75 and 2 at 3.21 Å). O3 has 1 W at 1.78 Å and 4 K at 2.76 to 2.93 Å. The shortest K–K distance is 3.44 Å and K–W 3.50 Å.", "Formation energy: −2.376 eV per atom, from bcc K (space group Im-3m), bcc W (space group Im-3m) and O₂ molecules.", "Cohesive energy: 5.36 eV per atom, from free atoms. The elements' own are K 0.85, W 7.98, O 2.81. These all leave out spin–orbit coupling, which usually lowers a free atom's energy more than a bound one's, and so would probably lower the crystal's cohesive energy by up to about 0.05 eV per atom.", "Magnetism: no moments survive from a start with parallel spins.", "Band gap (r²SCAN): 5.23 eV, indirect, from the zone-boundary point k = (1, 0, −0.5) to Γ. The least direct gap is 5.43 eV, at Γ. Here k is in the reciprocal axes of the conventional cell."]}, "run_times": {"this_calculation": ["VASP, r²SCAN single point, 2 runs (14 atoms): 4.5 min (3×3×3 k-mesh, spin-polarised, light settings) and 4.6 min (72 k-points) on 4 vCPUs (AMD EPYC).", "The learned potential PET-OMat, finite-difference Hessian to precondition DFT's relaxation (14 atoms): 13 s on 4 vCPUs (Intel Xeon).", "VASP, r²SCAN relaxation (14 atoms, 3×3×3 k-mesh, 4 steps): 4.2 min on 16 vCPUs (AMD EPYC).", "VASP, r²SCAN single point with band energies (14 atoms, 36 k-points, bands at 99 k-points): 4.1 min on 16 vCPUs (AMD EPYC).", "Together these used 2.9 vCPU-hours."]}}